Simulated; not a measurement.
{"formula": "K2Pd(SO4)2", "space_group": "P-1", "property": "lattice thermal conductivity", "of": {"temperature_K": 600}, "method": {"name": "the phonons' Boltzmann equation with three-phonon, four-phonon and isotope scattering, and wave-like tunnelling between branches, on forces from r²SCAN", "program": "The DFT code, phono3py 4.13 and FourPhonon 1.3, with our own scripts for the force constants", "known_error": "In our tests near 300 K, some in PBEsol, crystals that were too anharmonic for this method or had imaginary modes came out at 0.3 to 4 times the measured value."}, "notes": ["The crystal is taken as perfectly ordered, and any mixing of its elements on one kind of site, as in a solid solution, would usually lower the conductivity, and greatly if their masses differ widely.", "An element's sites are numbered in the order in which the structure lists them.", "Wavevectors q are in the reciprocal axes of the conventional cell.", "The remaining notes are on the crystal's structure and ground state.", "In our tests on compounds of Rh, Ir, Pd, Pt or Au with oxygen or a halogen, the gap in r²SCAN was typically 30 to 50% narrower than HSE06's, which may itself be too wide."], "caution": "Some of these results are doubtful; see the notes after them.", "structure": {"cell": {"a": 4.935, "b": 6.888, "c": 7.079, "alpha": 75.77, "beta": 83.42, "gamma": 68.19}, "sites": [["K", "2i", 0.3459, 0.3226, 0.2968], ["Pd", "1a", 0, 0, 0], ["S", "2i", 0.3942, 0.2599, 0.7961], ["O", "2i", 0.2124, 0.2058, 0.9745], ["O", "2i", 0.2461, 0.4787, 0.6887], ["O", "2i", 0.336, 0.7371, 0.122], ["O", "2i", 0.4669, 0.1025, 0.677]], "relaxed_in": "r²SCAN", "starting_structure": "a guess, made by putting other elements into another crystal's structure, and relaxing or resizing it with learned potentials"}, "values": {"conductivity_W_per_m_K": null}, "ground_state": {"method": "r²SCAN", "program": "dft", "energy_above_hull_meV_per_atom": 0, "magnetic_order": "none"}, "notes_on_the_results": {"notes": ["The conductivity isn't settled, since the calculation gives its phonons a mean width of 14.6% of their frequencies, which is too wide for the method, whose limit is 8%. That width may be the method's error, since the crystal has stiff bonds, with phonons up to 1274 cm⁻¹, and where such bonds swing, as in a molecular ion, this method can overstate four-phonon scattering. Without four-phonon scattering, whose calculated rates are unsure once they are so high, the mean width would be 5.5%. The fitted force constants give no imaginary phonon.", "The solution itself came to 0.84 W/(m K), as a mean over directions. That and the figures below may be far off, and count as no values. In our tests, crystals that were too anharmonic mostly came out at 0.4 to 0.9 times their measured conductivities, but CuI at 4 times. The force constants were fitted to the forces in 142 randomly displaced supercells, with Born charges found by perturbation theory with r²SCAN.", "By direction, the solution came to 1.16 W/(m K) along a, 0.81 along b and 0.61 along c, and its principal values are 0.53, 0.82 and 1.19. The lowest lies 24° from c.", "The heat capacity is 2.17 MJ/(m³ K). In displacements as large as classical thermal motion's, the cubic forces are 21% of the harmonic ones. The strongest bonds set that figure, which says little of a loosely held atom. Over all the modes, most of which carry little heat, the phonons' widths are on average 14.6% of their frequencies, and would be 5.5% without four-phonon scattering. Four-phonon collisions make 44% of the scattering of those that carry the heat.", "Half of the heat is carried by phonons below 40 cm⁻¹, and nine tenths below 518, in a spectrum that reaches 1274 and whose widest gap runs from 681 to 916. Half is carried by free paths of over 2.5 nm, in modes that hold 1.3% of the heat capacity. Half is carried by phonons that are faster than 2.1 km/s, and half by those that live longer than 1.1 ps. These medians follow whichever modes still carry the heat, so more scattering can raise them. Those figures are of the mean over directions. In the worst one, half of the heat is carried by modes that hold 0.57% of the heat capacity, and the carriers' velocities have a median component that way of 1.2 km/s, and their lifetimes a median of 1.3 ps. In the best, those are 1.3%, 2.0 km/s and 0.76 ps.", "By frequency, in steps of 100 cm⁻¹ from zero, the shares of the heat are 73, 8, 3, 6, 0, 2, 2, 0, 0 and 3%, with 3% above 1000. By branch, counted from the lowest at each wavevector, the first 6 carry 23, 24, 21, 2, 1 and 1%, and the other 33 together 27%.", "These are the 8 modes with the largest shares of the heat on this mesh of 693 wavevectors, each with its number of equivalent wavevectors, its frequency, speed and lifetime, and their joint share: branch 2 at q = (0, 1/9, 0), ×2, 12 cm⁻¹, 2.1 km/s, 19 ps, 2.1%; branch 3 at q = (1/11, −2/99, 0), ×2, 32 cm⁻¹, 4.8 km/s, 3.0 ps, 2.0%; branch 3 at q = (1/11, 1/11, 0), ×2, 31 cm⁻¹, 4.6 km/s, 3.3 ps, 2.0%; branch 2 at q = (0, 0, 1/7), ×2, 13 cm⁻¹, 2.1 km/s, 13 ps, 1.8%; branch 2 at q = (1/11, 1/11, 0), ×2, 17 cm⁻¹, 2.6 km/s, 8.9 ps, 1.7%; branch 3 at q = (0, 1/9, 0), ×2, 23 cm⁻¹, 3.8 km/s, 4.7 ps, 1.6%; branch 3 at q = (−1/11, 2/99, 1/7), ×2, 30 cm⁻¹, 4.0 km/s, 4.1 ps, 1.6%; branch 3 at q = (1/11, 1/11, 1/7), ×2, 38 cm⁻¹, 4.4 km/s, 2.6 ps, 1.5%. The modes nearest Γ also stand for the longer waves that the mesh misses, so their shares, and those of the lowest frequencies, depend on the mesh. The four-phonon rates are sampled at random, so the lifetime and share of a mode that is scattered mostly that way can be far off.", "It would be 52% higher without four-phonon scattering, the same with one isotope of each element, and 1% lower by relaxation times, which treat every collision as resisting the flow. Tunnelling between modes gives 58% of it, or 0.49 W/(m K), which is left out of the shares of the heat above. Our own correction for the longest sound waves, which phono3py's mesh samples poorly, gives 5% of the conductivity. In grains of 100 nm, whose walls scatter every phonon, it is 0.82 W/(m K), or 98% as much. That includes 0.49 W/(m K) of tunnelling, which was calculated again with the walls' scattering added to the modes' widths. Of the heat in those grains, tunnelling aside, half is carried below 42 cm⁻¹ and nine tenths below 534, and the lowest three branches carry 66%. With tunnelling, the conductivity within such a grain is 1.13 W/(m K) along a, 0.79 along b and 0.60 along c. Tunnelling isn't calculated again for the mean values without four-phonon scattering and with one isotope of each element, but is held at 0.49 W/(m K).", "By the fitted force constants, the lowest optical mode at Γ is 74 cm⁻¹, with 45% of its kinetic energy on O (26% on O2 and 11% on O4), 39% on K and 15% on S; and the lowest mode of the waves that double the cell, at q = (0, 1/2, 1/2), is 22 cm⁻¹, moving the atoms mostly along a, with 35% of its kinetic energy on O, 29% on Pd, 19% on K and 18% on S. Under 40 cm⁻¹ the fit can be off by tens of cm⁻¹, and can hide a weak instability. A mode can be low because its atoms are heavy, so these shares needn't show which atom is held most loosely.", "At 600 K its phonons are strongly damped. Heat then also shifts their frequencies, which is left out, and can change the value by a third or more. The widths and the four-phonon share may be too high, and the conductivity too low, since the crystal has stiff bonds, with phonons up to 1274 cm⁻¹, and where such bonds swing, as in a molecular ion, this method can overstate four-phonon scattering.", "A separate calculation of its harmonic spectrum, by frozen waves, found no imaginary mode at its own wavevectors."]}, "run_times": {"this_property": ["Drawing of randomly displaced supercells: 2 s on 4 vCPUs (AMD EPYC).", "r²SCAN single point, 76 runs: from 5 s (52 atoms, 2×2×2 k-mesh) to 27 s (65 atoms, 6 k-points) on 16 vCPUs, summing to 14 min.", "r²SCAN single point, 70 runs: from 16 s (39 atoms, 4 k-points) to 29 s (39 atoms, 2×2×2 k-mesh) on 4 vCPUs (Intel Xeon), summing to 27 min.", "r²SCAN DFPT permittivity and Born charges with their ground state (13 atoms, 72 k-points, further k-points of its own for the field's response): 29 s on 16 vCPUs (Intel Xeon).", "phono3py and FourPhonon, phonon Boltzmann transport with three-phonon scattering and randomly sampled four-phonon processes, after a fit of force constants to given forces (13 atoms, 693 three-phonon q-points): 7.0 min on 16 vCPUs (AMD EPYC).", "Together these used 7.5 vCPU-hours."]}}